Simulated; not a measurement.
{"series": "Dopants on 3.12% of the Al sites of AlSb (5.4×10²⁰ cm⁻³)", "what_changes": "the dopant", "about": "These values are gathered from the members' own records, and the series may have further members that aren't given here. A pair of members is compared in the methods that have both. The methods disagree on it if two put it in opposite orders, each by more than any stated margin, and it's otherwise too close to tell if one is within that margin. Signs are counted likewise. A percentage is null where the mean size is within the margin. Agreement between methods doesn't show that they're right.", "quantities": [{"quantity": "free electrons for each dopant, with holes negative", "methods_and_checks": ["Plane-wave PAW calculations in VASP 6.6.1 (our patched build) of ordered supercells with the undoped lattice, on r²SCAN's structures (with rVV10 in a layered host), with no spin–orbit coupling. Our own script unfolds their bands onto the host's."], "members": [{"member": "Be", "HSE06": -1.0, "r²SCAN": -1.0, "TASK": -1.0, "LAK": -1.0}, {"member": "C", "note": "In HSE06, TASK and LAK it has a moment. In HSE06 and LAK other states lie between the host's edges, so the cell's own gap is narrower.", "HSE06": 0.0, "r²SCAN": 0.0, "TASK": 0.0, "LAK": 0.0}, {"member": "Mg", "HSE06": -1.0, "r²SCAN": -1.0, "TASK": -1.0, "LAK": -1.0}, {"member": "Si", "note": "In HSE06 and TASK it has a moment. In r²SCAN and LAK its carriers are neither clearly free nor clearly bound. In HSE06, r²SCAN, TASK and LAK a band edge isn't well defined.", "HSE06": 0.0, "TASK": 0.0}, {"member": "Zn", "HSE06": -1.0, "r²SCAN": -1.0, "TASK": -1.0, "LAK": -1.0}, {"member": "Ge", "note": "In HSE06, TASK and LAK it has a moment. In HSE06, TASK and LAK other states lie between the host's edges, so the cell's own gap is narrower.", "HSE06": 0.0, "r²SCAN": 0.0, "TASK": 0.0, "LAK": 0.0}, {"member": "Cd", "HSE06": -1.0, "r²SCAN": -1.0, "TASK": -1.0, "LAK": -1.0}, {"member": "Sn", "note": "In HSE06, TASK and LAK it has a moment. In r²SCAN and LAK its carriers are neither clearly free nor clearly bound. In HSE06, r²SCAN and LAK a band edge isn't well defined. In TASK other states lie between the host's edges, so the cell's own gap is narrower.", "HSE06": 0.0, "TASK": 0.0}], "agreement": {"margin": 0.15, "all methods": {"on_each_member's_sign": {"agree": 4, "disagree": 0, "too_close_to_tell": 4}, "on_each_pair's_order": {"agree": 16, "disagree": 0, "too_close_to_tell": 12}}, "TASK against HSE06": {"on_each_member's_sign": {"agree": 4, "disagree": 0, "too_close_to_tell": 4}, "on_each_pair's_order": {"agree": 16, "disagree": 0, "too_close_to_tell": 12}, "mean_difference": 0.0, "mean_absolute_difference_as_percent_of_the_mean_size": 0.0, "mean_absolute_difference_in_changes_between_members_as_percent_of_their_mean_size": 0.0}, "r²SCAN against HSE06": {"on_each_member's_sign": {"agree": 4, "disagree": 0, "too_close_to_tell": 2}, "on_each_pair's_order": {"agree": 8, "disagree": 0, "too_close_to_tell": 7}, "mean_difference": 0.0, "mean_absolute_difference_as_percent_of_the_mean_size": 0.0, "mean_absolute_difference_in_changes_between_members_as_percent_of_their_mean_size": 0.0}, "LAK against HSE06": {"on_each_member's_sign": {"agree": 4, "disagree": 0, "too_close_to_tell": 2}, "on_each_pair's_order": {"agree": 8, "disagree": 0, "too_close_to_tell": 7}, "mean_difference": 0.0, "mean_absolute_difference_as_percent_of_the_mean_size": 0.0, "mean_absolute_difference_in_changes_between_members_as_percent_of_their_mean_size": 0.0}}}, {"quantity": "the change in the gap between the host's band edges, at the undoped lattice, in eV", "methods_and_checks": ["Plane-wave PAW calculations in VASP 6.6.1 (our patched build) of ordered supercells with the undoped lattice, on r²SCAN's structures (with rVV10 in a layered host), with no spin–orbit coupling. Our own script unfolds their bands onto the host's. None of these functionals has the carriers' dynamical screening, which narrows a real doped crystal's gap, and only the hybrid has part of their exchange. The gap's narrowing by carriers missed our check: for Si in β-Ga₂O₃ and Zn in GaAs, HSE06 gave only about 12% of that inferred from measurements, and the meta-GGAs about 5%. For 11 isovalent dopants in tetrahedral hosts and In₂O₃, HSE06's change of gap, with the lattice free, always had the measured sign, and a median error of 0.02 eV, or 18% (15 to 34% in the meta-GGAs). It missed our check on the differences between one host's dopants. The array's shape matters. For 147 dopants in two shapes of cell, scaled to one concentration, r²SCAN's change of gap differed by a median of 0.012 eV (28% of it), and for one in ten by over 0.04 eV, or more than its own size. The edges are the host's own, at Γ and at 0.88 of the way from Γ to X, and each is the mean of any states that the dopant splits, at one k-point of the cell. Its own states, a split-off one or another valley may lie further into the gap."], "members": [{"member": "Be", "HSE06": -0.036, "r²SCAN": -0.018, "TASK": -0.025, "LAK": -0.022}, {"member": "C", "note": "In HSE06, TASK and LAK it has a moment. In HSE06 and LAK other states lie between the host's edges, so the cell's own gap is narrower.", "HSE06": -0.016, "r²SCAN": -0.022, "TASK": -0.076, "LAK": -0.022}, {"member": "Mg", "HSE06": -0.04, "r²SCAN": -0.021, "TASK": -0.022, "LAK": -0.027}, {"member": "Si", "note": "In HSE06 and TASK it has a moment. In r²SCAN and LAK its carriers are neither clearly free nor clearly bound. In HSE06, r²SCAN, TASK and LAK a band edge isn't well defined."}, {"member": "Zn", "HSE06": -0.052, "r²SCAN": -0.036, "TASK": -0.045, "LAK": -0.045}, {"member": "Ge", "note": "In HSE06, TASK and LAK it has a moment. In HSE06, TASK and LAK other states lie between the host's edges, so the cell's own gap is narrower.", "HSE06": 0.026, "r²SCAN": 0.027, "TASK": 0.011, "LAK": 0.029}, {"member": "Cd", "HSE06": -0.076, "r²SCAN": -0.059, "TASK": -0.072, "LAK": -0.075}, {"member": "Sn", "note": "In HSE06, TASK and LAK it has a moment. In r²SCAN and LAK its carriers are neither clearly free nor clearly bound. In HSE06, r²SCAN and LAK a band edge isn't well defined. In TASK other states lie between the host's edges, so the cell's own gap is narrower.", "TASK": 0.014}], "agreement": {"margin": 0.01, "all methods": {"on_each_member's_sign": {"agree": 6, "disagree": 0}, "on_each_pair's_order": {"agree": 10, "disagree": 3, "too_close_to_tell": 2}}, "HSE06 against TASK": {"on_each_member's_sign": {"agree": 6, "disagree": 0}, "on_each_pair's_order": {"agree": 10, "disagree": 3, "too_close_to_tell": 2}, "mean_difference": 0.00583, "mean_absolute_difference_as_percent_of_the_mean_size": 45.8, "mean_absolute_difference_in_changes_between_members_as_percent_of_their_mean_size": 77.9}, "r²SCAN against TASK": {"on_each_member's_sign": {"agree": 6, "disagree": 0}, "on_each_pair's_order": {"agree": 10, "disagree": 1, "too_close_to_tell": 4}, "mean_difference": 0.0167, "mean_absolute_difference_as_percent_of_the_mean_size": 39.8, "mean_absolute_difference_in_changes_between_members_as_percent_of_their_mean_size": 48.9}, "LAK against TASK": {"on_each_member's_sign": {"agree": 6, "disagree": 0}, "on_each_pair's_order": {"agree": 10, "disagree": 1, "too_close_to_tell": 4}, "mean_difference": 0.0112, "mean_absolute_difference_as_percent_of_the_mean_size": 33.1, "mean_absolute_difference_in_changes_between_members_as_percent_of_their_mean_size": 59.7}}}, {"quantity": "the change in the gap once the lattice is free, in eV", "methods_and_checks": ["Plane-wave PAW calculations in VASP 6.6.1 (our patched build) of ordered supercells with the undoped lattice, on r²SCAN's structures (with rVV10 in a layered host), with no spin–orbit coupling. Our own script unfolds their bands onto the host's. None of these functionals has the carriers' dynamical screening, which narrows a real doped crystal's gap, and only the hybrid has part of their exchange. The gap's narrowing by carriers missed our check: for Si in β-Ga₂O₃ and Zn in GaAs, HSE06 gave only about 12% of that inferred from measurements, and the meta-GGAs about 5%. For 11 isovalent dopants in tetrahedral hosts and In₂O₃, HSE06's change of gap, with the lattice free, always had the measured sign, and a median error of 0.02 eV, or 18% (15 to 34% in the meta-GGAs). It missed our check on the differences between one host's dopants. The array's shape matters. For 147 dopants in two shapes of cell, scaled to one concentration, r²SCAN's change of gap differed by a median of 0.012 eV (28% of it), and for one in ten by over 0.04 eV, or more than its own size. The edges are the host's own, at Γ and at 0.88 of the way from Γ to X, and each is the mean of any states that the dopant splits, at one k-point of the cell. Its own states, a split-off one or another valley may lie further into the gap. To that is added the undoped host's change of gap, in r²SCAN, under the strain that would free the doped cell."], "members": [{"member": "Be", "HSE06": -0.047, "r²SCAN": -0.029, "TASK": -0.036, "LAK": -0.033}, {"member": "C", "note": "In HSE06, TASK and LAK it has a moment. In HSE06 and LAK other states lie between the host's edges, so the cell's own gap is narrower.", "HSE06": -0.035, "r²SCAN": -0.041, "TASK": -0.095, "LAK": -0.041}, {"member": "Mg", "HSE06": -0.035, "r²SCAN": -0.015, "TASK": -0.017, "LAK": -0.022}, {"member": "Si", "note": "In HSE06 and TASK it has a moment. In r²SCAN and LAK its carriers are neither clearly free nor clearly bound. In HSE06, r²SCAN, TASK and LAK a band edge isn't well defined."}, {"member": "Zn", "HSE06": -0.054, "r²SCAN": -0.038, "TASK": -0.047, "LAK": -0.047}, {"member": "Ge", "note": "In HSE06, TASK and LAK it has a moment. In HSE06, TASK and LAK other states lie between the host's edges, so the cell's own gap is narrower.", "HSE06": 0.029, "r²SCAN": 0.03, "TASK": 0.014, "LAK": 0.032}, {"member": "Cd", "HSE06": -0.07, "r²SCAN": -0.054, "TASK": -0.066, "LAK": -0.069}, {"member": "Sn", "note": "In HSE06, TASK and LAK it has a moment. In r²SCAN and LAK its carriers are neither clearly free nor clearly bound. In HSE06, r²SCAN and LAK a band edge isn't well defined. In TASK other states lie between the host's edges, so the cell's own gap is narrower.", "TASK": 0.024}], "agreement": {"margin": 0.01, "all methods": {"on_each_member's_sign": {"agree": 6, "disagree": 0}, "on_each_pair's_order": {"agree": 10, "disagree": 3, "too_close_to_tell": 2}}, "HSE06 against TASK": {"on_each_member's_sign": {"agree": 6, "disagree": 0}, "on_each_pair's_order": {"agree": 10, "disagree": 3, "too_close_to_tell": 2}, "mean_difference": 0.00583, "mean_absolute_difference_as_percent_of_the_mean_size": 41.8, "mean_absolute_difference_in_changes_between_members_as_percent_of_their_mean_size": 67.0}, "r²SCAN against TASK": {"on_each_member's_sign": {"agree": 6, "disagree": 0}, "on_each_pair's_order": {"agree": 12, "disagree": 1, "too_close_to_tell": 2}, "mean_difference": 0.0167, "mean_absolute_difference_as_percent_of_the_mean_size": 36.4, "mean_absolute_difference_in_changes_between_members_as_percent_of_their_mean_size": 41.3}, "LAK against TASK": {"on_each_member's_sign": {"agree": 6, "disagree": 0}, "on_each_pair's_order": {"agree": 12, "disagree": 1, "too_close_to_tell": 2}, "mean_difference": 0.0112, "mean_absolute_difference_as_percent_of_the_mean_size": 30.2, "mean_absolute_difference_in_changes_between_members_as_percent_of_their_mean_size": 51.4}}}, {"quantity": "the Fermi level's depth into the valence band, in eV", "methods_and_checks": ["Plane-wave PAW calculations in VASP 6.6.1 (our patched build) of ordered supercells with the undoped lattice, on r²SCAN's structures (with rVV10 in a layered host), with no spin–orbit coupling. Our own script unfolds their bands onto the host's. The rise of the absorption edge, or of the Fermi level over the valence edge, missed our check: for 10 donors in oxides and GaN, HSE06's was always above the measured one, by a median of 0.24 eV, or 82%, and the meta-GGAs' by 0.23 to 0.29 eV. It had the right order in 39 of the 41 pairs of one lab's samples that differ by over 0.05 eV. Between two shapes of cell, for 120 donors and acceptors in r²SCAN, the dopant's effect on the Fermi level differed by a median of 0.006 eV (2% of its depth), and for one in ten by over 0.04 eV (9%). Its effect on the mass differed by under 4% of the mass for nine in ten."], "members": [{"member": "Be", "HSE06": 0.179, "r²SCAN": 0.173, "TASK": 0.179, "LAK": 0.179}, {"member": "Mg", "HSE06": 0.166, "r²SCAN": 0.16, "TASK": 0.166, "LAK": 0.165}, {"member": "Zn", "HSE06": 0.173, "r²SCAN": 0.168, "TASK": 0.172, "LAK": 0.172}, {"member": "Cd", "HSE06": 0.164, "r²SCAN": 0.158, "TASK": 0.161, "LAK": 0.16}], "agreement": {"margin": 0.03, "all methods": {"on_each_member's_sign": {"agree": 4, "disagree": 0}, "on_each_pair's_order": {"agree": 0, "disagree": 0, "too_close_to_tell": 6}}, "r²SCAN against HSE06": {"on_each_member's_sign": {"agree": 4, "disagree": 0}, "on_each_pair's_order": {"agree": 0, "disagree": 0, "too_close_to_tell": 6}, "mean_difference": -0.00575, "mean_absolute_difference_as_percent_of_the_mean_size": 3.4, "mean_absolute_difference_in_changes_between_members_as_percent_of_their_mean_size": null}, "TASK against HSE06": {"on_each_member's_sign": {"agree": 4, "disagree": 0}, "on_each_pair's_order": {"agree": 0, "disagree": 0, "too_close_to_tell": 6}, "mean_difference": -0.001, "mean_absolute_difference_as_percent_of_the_mean_size": 0.6, "mean_absolute_difference_in_changes_between_members_as_percent_of_their_mean_size": null}, "LAK against HSE06": {"on_each_member's_sign": {"agree": 4, "disagree": 0}, "on_each_pair's_order": {"agree": 0, "disagree": 0, "too_close_to_tell": 6}, "mean_difference": -0.0015, "mean_absolute_difference_as_percent_of_the_mean_size": 0.9, "mean_absolute_difference_in_changes_between_members_as_percent_of_their_mean_size": null}}}, {"quantity": "the holes' optical mass, in free electron masses", "methods_and_checks": ["Plane-wave PAW calculations in VASP 6.6.1 (our patched build) of ordered supercells with the undoped lattice, on r²SCAN's structures (with rVV10 in a layered host), with no spin–orbit coupling. Our own script unfolds their bands onto the host's. The masses missed our check against measured plasma energies: for 10 pairs of host and dopant, HSE06's median error was 32%, and the meta-GGAs' 19 to 34%. In HSE06, Mo in In₂O₃ got no mass, and counts as a miss. P in Ge was within 1%, Sn in In₂O₃ about 10% too light, C in GaAs 45% too heavy, and Nb in SrTiO₃ 65% too light. Two labs' masses for Al in ZnO themselves differ by a factor of 1.8. Between two shapes of cell, for 120 donors and acceptors in r²SCAN, the dopant's effect on the Fermi level differed by a median of 0.006 eV (2% of its depth), and for one in ten by over 0.04 eV (9%). Its effect on the mass differed by under 4% of the mass for nine in ten."], "members": [{"member": "Be", "HSE06": 0.403, "r²SCAN": 0.41, "TASK": 0.401, "LAK": 0.413}, {"member": "Mg", "HSE06": 0.416, "r²SCAN": 0.425, "TASK": 0.419, "LAK": 0.429}, {"member": "Zn", "HSE06": 0.403, "r²SCAN": 0.41, "TASK": 0.403, "LAK": 0.414}, {"member": "Cd", "HSE06": 0.411, "r²SCAN": 0.419, "TASK": 0.415, "LAK": 0.426}], "agreement": {"margin": 0.03, "all methods": {"on_each_member's_sign": {"agree": 4, "disagree": 0}, "on_each_pair's_order": {"agree": 0, "disagree": 0, "too_close_to_tell": 6}}, "r²SCAN against HSE06": {"on_each_member's_sign": {"agree": 4, "disagree": 0}, "on_each_pair's_order": {"agree": 0, "disagree": 0, "too_close_to_tell": 6}, "mean_difference": 0.00775, "mean_absolute_difference_as_percent_of_the_mean_size": 1.9, "mean_absolute_difference_in_changes_between_members_as_percent_of_their_mean_size": null}, "TASK against HSE06": {"on_each_member's_sign": {"agree": 4, "disagree": 0}, "on_each_pair's_order": {"agree": 0, "disagree": 0, "too_close_to_tell": 6}, "mean_difference": 0.00125, "mean_absolute_difference_as_percent_of_the_mean_size": 0.6, "mean_absolute_difference_in_changes_between_members_as_percent_of_their_mean_size": null}, "LAK against HSE06": {"on_each_member's_sign": {"agree": 4, "disagree": 0}, "on_each_pair's_order": {"agree": 0, "disagree": 0, "too_close_to_tell": 6}, "mean_difference": 0.0122, "mean_absolute_difference_as_percent_of_the_mean_size": 3.0, "mean_absolute_difference_in_changes_between_members_as_percent_of_their_mean_size": null}}}, {"quantity": "the holes' optical mass over that of the undoped host's rigid bands with as many, less one, in %", "methods_and_checks": ["Plane-wave PAW calculations in VASP 6.6.1 (our patched build) of ordered supercells with the undoped lattice, on r²SCAN's structures (with rVV10 in a layered host), with no spin–orbit coupling. Our own script unfolds their bands onto the host's. Between two shapes of cell, for 120 donors and acceptors in r²SCAN, the dopant's effect on the Fermi level differed by a median of 0.006 eV (2% of its depth), and for one in ten by over 0.04 eV (9%). Its effect on the mass differed by under 4% of the mass for nine in ten."], "members": [{"member": "Be", "HSE06": -1.0, "r²SCAN": 0.0, "TASK": 0.0, "LAK": 0.0}, {"member": "Mg", "HSE06": 3.0, "r²SCAN": 4.0, "TASK": 4.0, "LAK": 4.0}, {"member": "Zn", "HSE06": -1.0, "r²SCAN": 0.0, "TASK": 1.0, "LAK": 0.0}, {"member": "Cd", "HSE06": 1.0, "r²SCAN": 3.0, "TASK": 3.0, "LAK": 3.0}], "agreement": {"margin": 8.0, "all methods": {"on_each_member's_sign": {"agree": 0, "disagree": 0, "too_close_to_tell": 4}, "on_each_pair's_order": {"agree": 0, "disagree": 0, "too_close_to_tell": 6}}, "r²SCAN against HSE06": {"on_each_member's_sign": {"agree": 0, "disagree": 0, "too_close_to_tell": 4}, "on_each_pair's_order": {"agree": 0, "disagree": 0, "too_close_to_tell": 6}, "mean_difference": 1.25, "mean_absolute_difference_as_percent_of_the_mean_size": null, "mean_absolute_difference_in_changes_between_members_as_percent_of_their_mean_size": null}, "TASK against HSE06": {"on_each_member's_sign": {"agree": 0, "disagree": 0, "too_close_to_tell": 4}, "on_each_pair's_order": {"agree": 0, "disagree": 0, "too_close_to_tell": 6}, "mean_difference": 1.5, "mean_absolute_difference_as_percent_of_the_mean_size": null, "mean_absolute_difference_in_changes_between_members_as_percent_of_their_mean_size": null}, "LAK against HSE06": {"on_each_member's_sign": {"agree": 0, "disagree": 0, "too_close_to_tell": 4}, "on_each_pair's_order": {"agree": 0, "disagree": 0, "too_close_to_tell": 6}, "mean_difference": 1.25, "mean_absolute_difference_as_percent_of_the_mean_size": null, "mean_absolute_difference_in_changes_between_members_as_percent_of_their_mean_size": null}}}, {"quantity": "the lattice's mean linear strain over the dopants' density, in Å³", "methods_and_checks": ["r²SCAN in VASP 6.6.1 (our patched build): the stress of an ordered supercell, relaxed at the undoped lattice, over the host's stiffness. Against measured lattices, for 17 dopants in Si, Ge, diamond, GaAs, GaSb and two oxides, the median error in the strain over the dopants' density was 0.25 Å³, or 9%, with every sign right, which passed our check. In those oxides, Nb's in SrTiO₃ was 1% too large, and Sn's in In₂O₃ 37% too small. It has no layered host."], "members": [{"member": "Be", "r²SCAN": -4.99}, {"member": "C", "note": "In HSE06, TASK and LAK it has a moment. In HSE06 and LAK other states lie between the host's edges, so the cell's own gap is narrower.", "r²SCAN": -8.6}, {"member": "Mg", "r²SCAN": 2.34}, {"member": "Si", "note": "In HSE06 and TASK it has a moment. In r²SCAN and LAK its carriers are neither clearly free nor clearly bound. In HSE06, r²SCAN, TASK and LAK a band edge isn't well defined.", "r²SCAN": -0.3}, {"member": "Zn", "r²SCAN": -1.12}, {"member": "Ge", "note": "In HSE06, TASK and LAK it has a moment. In HSE06, TASK and LAK other states lie between the host's edges, so the cell's own gap is narrower.", "r²SCAN": 1.35}, {"member": "Cd", "r²SCAN": 2.54}, {"member": "Sn", "note": "In HSE06, TASK and LAK it has a moment. In r²SCAN and LAK its carriers are neither clearly free nor clearly bound. In HSE06, r²SCAN and LAK a band edge isn't well defined. In TASK other states lie between the host's edges, so the cell's own gap is narrower.", "r²SCAN": 4.64}]}, {"quantity": "the scattering potential for holes, in eV Å³", "methods_and_checks": ["Plane-wave PAW calculations in VASP 6.6.1 (our patched build) of ordered supercells with the undoped lattice, on r²SCAN's structures (with rVV10 in a layered host), with no spin–orbit coupling. Our own script unfolds their bands onto the host's. The array folds host states near the valence edge onto each other, and the dopant's self-consistent potential mixes them. The scattering potential is the root-mean-square matrix element between those that first become nearly level, about 0.21 eV from the edge and 0.51 Å⁻¹ apart, times the cell's volume. Where a second band is nearly level at the same wavevector, the mean includes the element with it too, which may be zero by symmetry. In the Born approximation the rate of scattering between them goes as its square. It isn't a mobility, and says nothing of scattering between other states. It's left out where the dopant mixes them strongly with further levels. It hasn't been checked against measurements."], "members": [{"member": "Be", "HSE06": 31.0, "r²SCAN": 31.0, "TASK": 36.0, "LAK": 33.0}, {"member": "Mg", "HSE06": 66.0, "r²SCAN": 63.0, "TASK": 67.0, "LAK": 69.0}, {"member": "Zn", "HSE06": 63.0, "r²SCAN": 62.0, "TASK": 71.0, "LAK": 69.0}, {"member": "Cd", "HSE06": 99.0, "r²SCAN": 95.0, "TASK": 110.0, "LAK": 110.0}], "agreement": {"margin": 10.0, "all methods": {"on_each_member's_sign": {"agree": 4, "disagree": 0}, "on_each_pair's_order": {"agree": 5, "disagree": 0, "too_close_to_tell": 1}}, "r²SCAN against HSE06": {"on_each_member's_sign": {"agree": 4, "disagree": 0}, "on_each_pair's_order": {"agree": 5, "disagree": 0, "too_close_to_tell": 1}, "mean_difference": -2.0, "mean_absolute_difference_as_percent_of_the_mean_size": 3.1, "mean_absolute_difference_in_changes_between_members_as_percent_of_their_mean_size": 6.8}, "TASK against HSE06": {"on_each_member's_sign": {"agree": 4, "disagree": 0}, "on_each_pair's_order": {"agree": 5, "disagree": 0, "too_close_to_tell": 1}, "mean_difference": 6.25, "mean_absolute_difference_as_percent_of_the_mean_size": 9.7, "mean_absolute_difference_in_changes_between_members_as_percent_of_their_mean_size": 15.9}, "LAK against HSE06": {"on_each_member's_sign": {"agree": 4, "disagree": 0}, "on_each_pair's_order": {"agree": 5, "disagree": 0, "too_close_to_tell": 1}, "mean_difference": 5.5, "mean_absolute_difference_as_percent_of_the_mean_size": 8.5, "mean_absolute_difference_in_changes_between_members_as_percent_of_their_mean_size": 14.5}}}, {"quantity": "the gap between the cell's own filled and empty bands, at the undoped lattice, in eV", "methods_and_checks": ["Plane-wave PAW calculations in VASP 6.6.1 (our patched build) of ordered supercells with the undoped lattice, on r²SCAN's structures (with rVV10 in a layered host), with no spin–orbit coupling. Our own script unfolds their bands onto the host's. It's over the k-points that were run, and counts the dopant's own bands. It's negative where they overlap, and isn't given where the carriers are clearly free or a band is partly filled."], "members": [{"member": "C", "note": "In HSE06, TASK and LAK it has a moment. In HSE06 and LAK other states lie between the host's edges, so the cell's own gap is narrower.", "HSE06": -0.02, "LAK": -0.128}, {"member": "Si", "note": "In HSE06 and TASK it has a moment. In r²SCAN and LAK its carriers are neither clearly free nor clearly bound. In HSE06, r²SCAN, TASK and LAK a band edge isn't well defined.", "HSE06": -0.105}, {"member": "Ge", "note": "In HSE06, TASK and LAK it has a moment. In HSE06, TASK and LAK other states lie between the host's edges, so the cell's own gap is narrower.", "HSE06": -0.038, "TASK": -0.118, "LAK": -0.121}, {"member": "Sn", "note": "In HSE06, TASK and LAK it has a moment. In r²SCAN and LAK its carriers are neither clearly free nor clearly bound. In HSE06, r²SCAN and LAK a band edge isn't well defined. In TASK other states lie between the host's edges, so the cell's own gap is narrower.", "HSE06": -0.081, "TASK": -0.146}], "agreement": {"margin": 0.01, "all methods": {"on_each_member's_sign": {"agree": 3, "disagree": 0}, "on_each_pair's_order": {"agree": 1, "disagree": 0, "too_close_to_tell": 1}}, "LAK against HSE06": {"on_each_member's_sign": {"agree": 2, "disagree": 0}, "on_each_pair's_order": {"agree": 0, "disagree": 0, "too_close_to_tell": 1}, "mean_difference": -0.0955, "mean_absolute_difference_as_percent_of_the_mean_size": 329.3, "mean_absolute_difference_in_changes_between_members_as_percent_of_their_mean_size": 138.9}, "TASK against HSE06": {"on_each_member's_sign": {"agree": 2, "disagree": 0}, "on_each_pair's_order": {"agree": 1, "disagree": 0}, "mean_difference": -0.0725, "mean_absolute_difference_as_percent_of_the_mean_size": 121.8, "mean_absolute_difference_in_changes_between_members_as_percent_of_their_mean_size": 34.9}}}]}